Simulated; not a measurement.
{"formula": "Ba2Pd7ZnP3", "space_group": "I-4m2", "property": "electric field gradients and quadrupole couplings", "method": {"name": "r²SCAN", "program": "dft", "known_error": "In our tests on 74 crystals, 83 quadrupole couplings of various elements lay typically 10% from the measured ones, and within 25% four times in five, though small ones can be far off."}, "notes": ["The gradients are for atoms at rest. Vzz is the tensor's principal value of largest size. A coupling is the size of eQVzz/h, for the isotope's tabulated quadrupole moment Q (Stone, IAEA, INDC(NDS)-0833, 2021). A site's number counts its element's sites in the structure's order."], "caution": "Some of these results are doubtful; see the notes after them.", "structure": {"cell": {"a": 4.29, "c": 26.22}, "sites": [["Ba", "4e", 0, 0, 0.3394], ["Pd", "2a", 0, 0, 0], ["Pd", "4e", 0, 0, 0.2063], ["Pd", "4f", 0, 0.5, 0.0631], ["Pd", "4f", 0, 0.5, 0.5635], ["Zn", "2b", 0, 0, 0.5], ["P", "2c", 0, 0.5, 0.25], ["P", "4e", 0, 0, 0.1089]], "relaxed_in": "r²SCAN", "starting_structure": "a calculated one, made by putting other elements into a structure from the Materials Project or the Crystallography Open Database and relaxing it with the learned potential PET-OMat"}, "values": {"sites": {"Ba": {"Vzz_1e21_V_per_m2": 8.15, "asymmetry": 0.08, "isotope": "137Ba", "quadrupole_coupling_size_MHz": 46.5, "highest_NQR_line_MHz": 23.3}, "Pd1": {"Vzz_1e21_V_per_m2": null}, "Pd2": {"Vzz_1e21_V_per_m2": null}, "Pd3": {"Vzz_1e21_V_per_m2": null}, "Pd4": {"Vzz_1e21_V_per_m2": null}, "Zn": {"Vzz_1e21_V_per_m2": 0.17, "asymmetry": 0.0, "Vzz_axis": "along c", "isotope": "67Zn", "quadrupole_coupling_size_MHz": 0.493, "highest_NQR_line_MHz": 0.148}, "P1": {"Vzz_1e21_V_per_m2": null}, "P2": {"Vzz_1e21_V_per_m2": 1.43, "asymmetry": 0.53}}}, "ground_state": {"method": "r²SCAN", "program": "dft", "energy_above_hull_meV_per_atom": 46, "magnetic_order": "none"}, "notes_on_the_results": {"notes": ["In 10²¹ V/m², Vzz comes out as +3.0 (asymmetry 0.00) at Pd1, +10.5 (asymmetry 0.57) at Pd2, −3.77 (asymmetry 0.39) at Pd3 and −3.69 (asymmetry 0.92) at Pd4. That isn't given as a value, since it's what is left of large parts that cancel, on which our codes have disagreed.", "In 10²¹ V/m², Vzz comes out as −0.61 (asymmetry 0.00) at P1. That isn't given as a value, since it changes much with the k-points.", "At Ba and P2, a coarser mesh of k-points may change the gradient by up to a quarter, or by 0.04 × 10²¹ V/m² where it is small.", "Where the asymmetry is near 1, Vzz's sign and axis say little."]}, "run_times": {"this_property": ["r²SCAN single point with electric field gradients (13 atoms, 1,125 k-points): 69 s on 16 vCPUs (Intel Xeon).", "r²SCAN single point with electric field gradients (13 atoms, 400 k-points): 1.8 min on 4 vCPUs (Intel Xeon).", "Together these used 25 vCPU-minutes."]}}